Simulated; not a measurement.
{"formula": "CuAl2", "space_group": "I4/mcm", "property": "the elastic constants, and the bulk, shear and Young's moduli", "method": {"name": "small strains, starting from the crystal as relaxed in LDA", "program": "our DFT code", "run_in": "LDA", "as_run": ["Our DFT code strained the relaxed crystal, in LDA."], "in_general": "The cell is strained slightly along each independent direction, its atoms are relaxed, and the elastic constants are read from the stresses, in the ground state's own method and magnetic order. The moduli are Hill's means for a dense polycrystal at 0 K. They say how a perfect crystal gives at first, and nothing of when it yields or breaks. Our DFT code, VASP or ABINIT gives the forces and stresses, and our own scripts fit the constants to them. Outside our DFT code they also relax the atoms, and they correct VASP's stress for its cutoff."}, "notes": ["Our DFT code strained the relaxed crystal, in LDA."], "values": {"bulk_modulus_in_GPa": 116, "shear_modulus_in_GPa": 46, "Young's_modulus_in_GPa": 121}, "structure": {"cell": {"a": 5.936, "c": 4.781}, "sites": [["Cu", "4a", 0, 0, 0.25], ["Al", "8h", 0.1595, 0.6595, 0]], "relaxed_in": "LDA", "starting_structure": "a measured one from the Crystallography Open Database"}, "notes_on_the_results": {"notes": ["Elastic constants in GPa (atoms relaxed under strains of about 2%, x along a and y in the plane of a and b): C₁₁ = 200, C₁₂ = 80.4, C₁₃ = 69.9, C₃₃ = 202, C₄₄ = 30.9, C₆₆ = 51.1.", "A polycrystal, by Hill's mean: bulk modulus 116 GPa, shear modulus 45.6 GPa, Young's modulus 121 GPa, Poisson's ratio 0.33."]}, "run_times": {"this_calculation": ["Our DFT code, LDA relaxation in a fixed cell for the elastic constants, 4 runs (6 atoms, 14×14×14 k-mesh): from 14 s to 34 s (both of those: 3 steps) on 16 vCPUs, summing to 93 s."]}}